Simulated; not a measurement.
{"property": "core-level binding energies and their shifts (XPS)", "surface": "hydroxylated anatase TiO₂(001), with 4.7 terminal OH per nm²", "species": "SiF4 (silicon tetrafluoride), adsorbed whole. Its Si is bonded to 1 O of the surface; 2 of its F are each bonded to 1 Ti of the surface. Within the slab 1 Ti–O bond formed.", "structure_from": "r²SCAN+rVV10 in our DFT code relaxed it, after a search with a learned potential. It's the lowest structure found in which the adsorbate stays whole, and its reactions, which may lead lower, weren't searched for. In that functional it lies at -1.14 eV from the clean slab and the free adsorbate.", "series": ["Core levels after adsorption of the compounds SiX4 on hydroxylated anatase TiO₂(001), with 4.7 terminal OH per nm², changing the ligands", "Core levels after adsorption of the compounds MF4 on hydroxylated anatase TiO₂(001), with 4.7 terminal OH per nm², changing the central atom M", "Core levels after adsorption of SiF4 on hydroxylated crystalline oxides, changing the oxide"], "slab": "The slab was cut from the bulk crystal, with 4 trilayers, of which the lowest 2 are held. Split water has opened every third row of its Ti–O–Ti bridges, at places that were sought with the learned potential PET-MAD and ranked in r²SCAN+rVV10. Its back has the same ending, which is held too. Here its cell has 12 H, 78 O, 36 Ti, Si and 4 F in all, on 1.28 nm², which makes 0.78 of the added species per nm². The spacing of the opened rows is this cell's, and the slab leaves out the real clean face's reconstruction. One OH in six gives no hydrogen bond.", "definition": "A binding energy is the energy that takes one electron out of that atom's core shell, with the other electrons relaxed and the nuclei held, as in the main line of an X-ray photoelectron spectrum (XPS). It counts from the clean face's vacuum level, with the substrate's own lines held where they are on the clean face, as spectra are aligned in practice. A measured spectrum counts from the sample's Fermi level, and so lies several eV lower, so it's the distances between the lines here, the substrate's included, that compare with one. A shift is this line less the other, so that a positive one is a higher binding energy. Its initial-state part is the change in the depth of the shell's Kohn–Sham level without a hole, and its final-state part is the rest, which is negative where the hole is better screened. Satellites, multiplets and vibrations are left out.", "method": "Plane-wave PAW DFT in VASP 6.6.1, in r²SCAN, HSE06 and PBEsol, all on that one structure, with a cutoff of 450 eV, real-space projectors, Gaussian smearing of 0.05 eV, a shifted 2×2 mesh, and the Coulomb kernel cut off across the vacuum. The PAW files are H, O, Ti_sv, Si_GW and F. Each energy is the difference of two self-consistent total energies, with and without the hole (ΔSCF). The hole is spherical and has no spin, and the rest of the core is frozen. The runs have no spin. The electron leaves the slab. Our own classical correction turns the thin slab, with a hole in every cell, into a thick solid with one hole. It treats the hole as a charge in a layered dielectric (after Komsa and Pasquarello, Phys. Rev. Lett. 110, 095505, 2013), whose permittivity is the slab's own answer to a field in r²SCAN. With a hole the bands' fillings are held, with few or no empty bands, so VASP's warnings of too few bands and of their order are expected. The energy is minimised until a step gains under 3 meV, or for at most 16 steps (twice, if those still gain over 30), in PBEsol from the ground state's orbitals, and then in each other functional from the last one's. That aims at the state which grows out of the ground state, though where the hole pulls an empty level down, electrons can drift into it. HSE06 took one point of that mesh, plus r²SCAN's change from there to the whole mesh. Charges are Bader's, from critic2, and count the hole's own. They're only a rough guide to a shift, since a hole makes its atom's basin swell, and the border between two atoms of one element moves easily. So a species' gain of Bader electrons overstates what the hole draws from the slab, most of all where its atom is bonded to the surface. A bond here is a distance within about 0.4 Å of the sum of two covalent radii.", "scale": "The calculation gives only differences, so each functional is made to match one measured line of each element, which no shift depends on: Si 2p3/2 at 107.1 eV in SiH4 gas (our estimate from the 107.3 eV that Ozaki et al., 2016 give for Si 2p, which we take for the doublet's centre); F 1s at 694.31 eV in HF gas (as given by Beach, 1985); Ti 2p3/2 at 453.8 eV from the Fermi level in titanium (as given by the X-Ray Data Booklet), with HSE06 made to match r²SCAN on TiCl4 gas instead; O 1s at 539.9 eV in H2O gas (as given by Ozaki et al., 2016). ", "known_errors": "Our lab check was on OH, water and small molecules on oxides, half of them on TiO₂. r²SCAN missed 14 measured shifts between two lines of one element in one sample by 0.30 eV on average, or 11% of their mean size (HSE06 by 0.31 eV and PBEsol by 0.29 eV), and by 1.1 at most, and had the right sign in 14 of the 14 of 0.2 eV or more. It missed 4 distances between lines of unlike elements by 0.34 eV on average, or 0.16% (HSE06 by 0.26 eV and PBEsol by 0.53 eV), and by 0.5 at most. That met our own marks. It had no case like this one, with such a species on this sort of substrate, so these values' errors may be larger. A transition metal's own line in a compound is less sure: r²SCAN missed 6 measured shifts of Ti, Cr, Fe and Co between gases by 0.45 eV on average, or 18% (HSE06 by 0.30 eV). The scale of Ti is set in a metallic crystal, and carries over to other materials less well. On such scales r²SCAN's binding energies of gases were off from measurements by -0.1 to +0.1 eV for Sn, -1.2 to -0.3 eV for Ti, -1.1 to -0.3 eV for Cr, +0.3 to +0.4 eV for Fe and +0.2 to +0.9 eV for Co (at most 0.3%), and no other element was tested. A distance between such a line and another element's has that error too, and shifts between like compounds should be surer. On the molecules by which we chose the PAW files, r²SCAN's shifts differed on average from those of all-electron PySCF, whose whole core relaxes, by 0.18 eV for Si (7%; 6 molecules; 0.11 eV in the final-state part alone), 0.03 eV for F (3%; 8 molecules; 0.01 eV in the final-state part alone), 0.09 eV for Ti (3%; 3 molecules; 0.10 eV in the final-state part alone) and 0.03 eV for O (2%; 8 molecules; 0.05 eV in the final-state part alone). In tests on a few insulators and semiconductors, a line moved by 0.03 eV on average and 0.16 at most with the holes twice as far apart, at the same coverage (21 holes, in PBEsol); by 0.03 eV on average and 0.10 at most with a thicker slab (9 holes, in PBEsol); by 0.01 eV on average and 0.08 at most with a finer k-mesh (15 holes, in PBEsol); by 0.03 eV on average and 0.13 at most with a cutoff of 600 eV and exact projectors (9 holes, in r²SCAN). Between our thin slabs of one compound, the distance of the substrate's own lines from each other varies by up to about 0.4 eV (0.7 in SrTiO₃). No shift of a surface species from a free molecule was checked against measurements, and such a one also has the error of the face's vacuum level. The lines are for this coverage, and include the field of the species in the other cells. In three PBEsol tests outside metals, a quarter of the coverage moved a line by 0.14 to 0.37 eV, or 14 to 27% of the species' change to the vacuum level. A line also depends on its structure: bonds 0.02 Å shorter moved one molecule's Hf 4f by 0.22 eV.", "substrate": {"about": "Its own lines are of a hole on one atom near the clean slab's middle, which is only 5 Å under its outermost atoms, moved by their initial-state shifts to the mean of that element's atoms there.", "binding_energy_eV": {"Ti 2p3/2": {"r²SCAN": 463.5, "HSE06": 463.84, "PBEsol": 463.03}, "O 1s": {"r²SCAN": 535.65, "HSE06": 535.76, "PBEsol": 535.69}}, "standard_deviation_of_those_atoms'_levels_in_r²SCAN_eV": {"Ti": 0.06, "O": 0.12}, "electronic_permittivity_in_the_slab's_middle_in_r²SCAN": 5.6, "change_of_the_vacuum_level_from_the_clean_face's_in_r²SCAN_eV": 0.17}, "lines": [{"line": "Si 2p3/2", "atom": "Si1", "which_is": "Si in SiF4, bonded to 4 F, and to O of the surface", "atoms_like_it_with_itself": 1, "bond_lengths_ang": {"F": [1.57, 1.59, 1.73, 1.74], "surface O": [1.66]}, "height_over_the_clean_face's_outermost_heavy_atom_ang": 0.6, "binding_energy_eV": {"r²SCAN": 109.36, "HSE06": 109.51, "PBEsol": 108.97}, "shifts": [{"from": "free SiF4's Si bonded to 4 F", "eV": {"r²SCAN": -2.51, "HSE06": -2.46, "PBEsol": -2.62}, "initial-state_part_in_r²SCAN_eV": -0.37, "final-state_part_in_r²SCAN_eV": -2.14}], "in_r²SCAN": {"bader_charge_without_and_with_the_hole_e": [3.27, 3.55], "species'_gain_of_bader_electrons_with_the_hole": 0.31, "correction_for_the_hole's_images_already_included_eV": 2.61}}, {"line": "F 1s", "atom": "F2", "which_is": "F in SiF4, bonded to Si, and to Ti of the surface", "atoms_like_it_with_itself": 2, "bond_lengths_ang": {"Si": [1.73], "surface Ti": [2.18]}, "height_over_the_clean_face's_outermost_heavy_atom_ang": 0.5, "binding_energy_eV": {"r²SCAN": 691.68, "HSE06": 691.72, "PBEsol": 691.55}, "shifts": [{"from": "free SiF4's F bonded to Si", "eV": {"r²SCAN": -2.89, "HSE06": -2.83, "PBEsol": -2.97}, "initial-state_part_in_r²SCAN_eV": -0.56, "final-state_part_in_r²SCAN_eV": -2.33}], "in_r²SCAN": {"bader_charge_without_and_with_the_hole_e": [-0.83, -0.04], "species'_gain_of_bader_electrons_with_the_hole": 0.16, "range_of_the_like_atoms'_initial-state_shifts_from_this_one_eV": [0.0, 0.06], "correction_for_the_hole's_images_already_included_eV": 2.57}}, {"line": "F 1s", "atom": "F3", "which_is": "F in SiF4, bonded to Si", "atoms_like_it_with_itself": 2, "bond_lengths_ang": {"Si": [1.57]}, "height_over_the_clean_face's_outermost_heavy_atom_ang": 1.6, "binding_energy_eV": {"r²SCAN": 692.12, "HSE06": 692.14, "PBEsol": 692.01}, "shifts": [{"from": "free SiF4's F bonded to Si", "eV": {"r²SCAN": -2.45, "HSE06": -2.41, "PBEsol": -2.52}, "initial-state_part_in_r²SCAN_eV": -0.97, "final-state_part_in_r²SCAN_eV": -1.48}], "in_r²SCAN": {"bader_charge_without_and_with_the_hole_e": [-0.82, 0.01], "species'_gain_of_bader_electrons_with_the_hole": 0.14, "range_of_the_like_atoms'_initial-state_shifts_from_this_one_eV": [0.0, 0.2], "correction_for_the_hole's_images_already_included_eV": 2.81}}, {"line": "Ti 2p3/2", "atom": "Ti4", "which_is": "surface Ti bonded to 5 O, and to F of the species", "atoms_like_it_with_itself": 2, "bond_lengths_ang": {"O": [1.77, 1.91, 1.92, 1.94, 2.06], "species F": [2.11]}, "height_over_the_clean_face's_outermost_heavy_atom_ang": -1.7, "binding_energy_eV": {"r²SCAN": 463.61, "HSE06": 463.91, "PBEsol": 463.15}, "shifts": [{"from": "the substrate's own line", "eV": {"r²SCAN": 0.11, "HSE06": 0.07, "PBEsol": 0.11}, "initial-state_part_in_r²SCAN_eV": -0.11, "final-state_part_in_r²SCAN_eV": 0.22}], "in_r²SCAN": {"bader_charge_without_and_with_the_hole_e": [2.33, 2.14], "range_of_the_like_atoms'_initial-state_shifts_from_this_one_eV": [0.0, 0.14], "correction_for_the_hole's_images_already_included_eV": 2.26}}, {"line": "O 1s", "atom": "O5", "which_is": "surface O bonded to 2 Ti, and to Si of the species", "atoms_like_it_with_itself": 1, "bond_lengths_ang": {"Ti": [1.97, 2.06], "species Si": [1.66]}, "height_over_the_clean_face's_outermost_heavy_atom_ang": -1.1, "binding_energy_eV": {"r²SCAN": 536.87, "HSE06": 537.0, "PBEsol": 536.84}, "shifts": [{"from": "the substrate's own line", "eV": {"r²SCAN": 1.22, "HSE06": 1.24, "PBEsol": 1.15}, "initial-state_part_in_r²SCAN_eV": 0.15, "final-state_part_in_r²SCAN_eV": 1.07}], "in_r²SCAN": {"bader_charge_without_and_with_the_hole_e": [-1.4, -0.84], "correction_for_the_hole's_images_already_included_eV": 2.39}}, {"line": "Ti 2p3/2", "atom": "Ti6", "which_is": "surface Ti bonded to 6 O", "atoms_like_it_with_itself": 1, "bond_lengths_ang": {"O": [1.81, 1.84, 1.96, 1.98, 2.11, 2.16]}, "height_over_the_clean_face's_outermost_heavy_atom_ang": -1.5, "binding_energy_eV": {"r²SCAN": 463.45, "HSE06": 463.72, "PBEsol": 463.0}, "shifts": [{"from": "the substrate's own line", "eV": {"r²SCAN": -0.05, "HSE06": -0.12, "PBEsol": -0.03}, "initial-state_part_in_r²SCAN_eV": -0.34, "final-state_part_in_r²SCAN_eV": 0.29}], "in_r²SCAN": {"bader_charge_without_and_with_the_hole_e": [2.34, 2.14], "correction_for_the_hole's_images_already_included_eV": 2.29}}, {"line": "O 1s", "atom": "O7", "which_is": "surface O bonded to H and 2 Ti", "atoms_like_it_with_itself": 1, "bond_lengths_ang": {"H": [0.97], "Ti": [1.89, 2.16]}, "height_over_the_clean_face's_outermost_heavy_atom_ang": -1.2, "binding_energy_eV": {"r²SCAN": 537.06, "HSE06": 537.15, "PBEsol": 536.99}, "shifts": [{"from": "the substrate's own line", "eV": {"r²SCAN": 1.4, "HSE06": 1.39, "PBEsol": 1.3}, "initial-state_part_in_r²SCAN_eV": 0.25, "final-state_part_in_r²SCAN_eV": 1.15}], "in_r²SCAN": {"bader_charge_without_and_with_the_hole_e": [-1.25, -0.82], "correction_for_the_hole's_images_already_included_eV": 2.33}}], "agreement_of_the_functionals": {"shifts_whose_sign_they_agree_on": 5, "shifts_whose_sign_they_disagree_on": 0, "other_shifts_within_0.1_eV_of_zero_in_one_or_more": 2, "their_mean_span": "0.10 eV, or 7% of the shifts' mean size"}, "clean_face's_top_atoms'_binding_energies_in_r²SCAN_eV": ["O bonded to H and Ti, 0.1 Å deep: 536.17", "O bonded to H and Ti, 0.1 Å deep: 536.97", "Ti bonded to 5 O, 1.7 Å deep: 463.21", "O bonded to 2 Ti, 0.9 Å deep: 535.73", "O bonded to 3 Ti, 1.9 Å deep: 535.79", "O bonded to 3 Ti, 3.5 Å deep: 535.63"], "structure": {"about": "In Å, with z along the outward normal. The atoms with lines are numbered, and the rest of the species and the slab's nearest atoms follow.", "cell_ang": [[11.325, 0.0, 0.0], [0.0, 11.325, 0.0], [0.0, 0.0, 23.0]], "atoms": ["Si1 0.00 0.00 0.00", "F2 0.03 1.73 -0.13", "F3 1.20 -0.03 1.02", "Ti4 0.21 -1.96 -2.25", "O5 0.21 0.01 -1.64", "Ti6 0.21 -5.51 -2.04", "O7 0.23 3.68 -1.76", "F -1.45 0.02 0.65", "F -0.01 -1.73 -0.17", "H 0.22 3.74 -0.79", "O 0.24 -3.70 -1.93", "O 0.19 -5.72 -0.21", "Ti 0.22 1.87 -2.30", "O 2.08 -1.78 -2.62", "O -1.66 -1.79 -2.63", "O 0.21 -1.86 -4.20", "O -1.68 -5.59 -2.54", "O 2.13 -5.63 -2.52", "O 0.22 -5.75 -4.14", "H 0.17 -4.96 0.37", "H -3.07 2.06 0.21", "O 2.10 1.72 -2.61", "O -1.69 1.73 -2.60", "O 0.21 1.94 -4.16", "Ti 2.08 -1.88 -4.58", "Ti -1.65 -1.87 -4.60", "O -3.57 -0.20 -1.55", "Ti -1.65 -5.70 -4.51", "Ti 2.08 -5.71 -4.51", "O -3.48 2.46 -0.57"]}, "run_times": ["the ground state of a slab in VASP, in PBEsol and then r²SCAN, with its answer to a field (131 atoms): 1,332 s on 16 vCPUs (Intel Xeon).", "the ground state of a slab in VASP, in PBEsol and then r²SCAN and then HSE06 (131 atoms): 2,999 s on 16 vCPUs (AMD EPYC).", "a core hole of a slab in VASP, in PBEsol and then r²SCAN, 7 runs (131 atoms): 739 to 1,047 s each on 16 vCPUs (AMD EPYC, Intel Xeon).", "a core hole of a slab in VASP, in PBEsol and then r²SCAN and then HSE06, 7 runs (131 atoms): 2,043 to 3,507 s each on 16 vCPUs (AMD EPYC, Intel Xeon)."]}